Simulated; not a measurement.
{"formula": "RuGa", "space_group": "Pm-3m", "property": "relaxed structure and ground state", "method": {"name": "vdW-DF3-opt2", "program": "VASP 6.6.1", "in_general": "The crystal is relaxed with density functional theory in VASP, a plane-wave PAW code, using vdW-DF3-opt2, a nonlocal van der Waals functional, with spin. DFT starts from a learned potential's guess (PET-MAD or PET-OMat) where that lies near the starting structure, and from the starting structure too where the guess goes far. A few collinear magnetic orders are tried wherever a moment survives, and the relaxation keeps the starting symmetry unless such an order lowers it. All this is at 0 K, for perfectly ordered crystals, without zero-point energy, spin–orbit coupling or a Hubbard U. VASP gives the energies, forces and stresses, and our own optimiser moves the atoms and the cell, with the stress corrected for the finite cutoff."}, "values": {"volume_Å3_per_atom": 13.64, "density_g_per_cm3": 10.39, "formation_energy_eV_per_atom": -0.244, "band_gap_eV": 0.0, "magnetic_order": "none"}, "structure": {"cell": {"a": 3.011}, "sites": [["Ru", "1a", 0, 0, 0], ["Ga", "1b", 0.5, 0.5, 0.5]], "relaxed_in": "vdW-DF3-opt2", "starting_structure": "a measured one from the Crystallography Open Database", "before_relaxation": {"space_group": "Pm-3m", "cell": {"a": 3.01}, "sites": [["Ru", "1a", 0, 0, 0], ["Ga", "1b", 0.5, 0.5, 0.5]]}}, "measured": ["Measured at an unlisted temperature: a = 3.010 Å (Monatshefte für Chemie 94, 838, 1963; COD 1523920). The relaxed volume is 0.1% larger."], "notes_on_the_results": {"notes": ["Relaxed RuGa: space group Pm-3m, 2 atoms in the primitive cell, 13.64 Å³ per atom, 10.39 g/cm³", "Neighbours: Ru has 8 Ga at 2.61 Å and 6 Ru at 3.01 Å. Ga has 8 Ru at 2.61 Å and 6 Ga at 3.01 Å.", "Formation energy: −0.244 eV per atom, from hcp Ru (space group P6_3/mmc) and α-Ga (space group Cmce).", "Magnetism: no moments. No lower state came from starting with parallel or opposed spins.", "Band gap (vdW-DF3-opt2): none, so it is a metal. The density of states at the Fermi level, averaged over about 0.1 eV, is 0.95 per eV per atom."]}, "run_times": {"this_calculation": ["VASP, vdW-DF3-opt2 single point, 7 runs (light settings): from 11 s (2 atoms, 2,048 k-points) to 55 s (4 atoms, 1,024 k-points, spin-polarised) on 16 vCPUs, summing to 3.4 min.", "The learned potential PET-OMat, finite-difference Hessian to precondition DFT's relaxation, 2 runs (2 atoms): 9 to 10 s each on 4 vCPUs (AMD EPYC).", "VASP, vdW-DF3-opt2 relaxation, 2 runs (2 atoms, 3 steps): 44 s (13×13×13 k-mesh) and 56 s (4,000 k-points) on 16 vCPUs (AMD EPYC).", "VASP, vdW-DF3-opt2 single point with band energies (2 atoms, 1,458 k-points, bands at 146 k-points): 24 s on 16 vCPUs (Intel Xeon).", "Together these used 89 vCPU-minutes."]}}